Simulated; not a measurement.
{"step": "Ti(CH3CH(CH3)O)(CH3C(CH3)O)* → Ti(CH3CH(CH3)O)* + CH3C(CH3)O*", "face": "C54-TiSi₂(111)", "about": "Part of a network of reactions for the thermal atomic layer deposition of TiSi2 on itself. The slab was cut from the crystal at rev-vdW-DF2's lattice (a = 4.805, b = 8.267, c = 8.541 Å), and is 6.9 Å thick, with its lowest 42% of atoms held and Si outermost. In rev-vdW-DF2 it had the lowest surface energy of 26 endings of 9 low-index faces that aren't polar, each in its smallest cell, at chemical potentials midway between those of the film's equilibria with its two neighbouring solids. In rev-vdW-DF2's tests of this slab with Cl, CO and an adatom, a finer k-mesh than the energies' moved an energy of adsorption by up to 0.01 eV (1.1%), a wider cell (where the site was the same) by 0.006 eV (0.5%), and more held layers by 0.04 eV (3.5%), where the percentages are of those energies' mean size. The film is taken to be this form of the crystal, though it may grow in another, or be amorphous.", "method": "Plane-wave PAW DFT in our DFT code. rev-vdW-DF2 made the structures and vibrations, from starts that learned potentials proposed, and r²SCAN+rVV10, optB88-vdW and RPBE are single points on those structures. optB88-vdW is close kin to rev-vdW-DF2, so their agreement shows little, and RPBE has no dispersion, so it binds large fragments too weakly. A star marks what is adsorbed. Each fragment is alone in its cell on a clean face, where a film that grows is crowded and rough. Energies are electronic, with no zero-point energy unless they say so. The slab is Ti24Si48, with its lowest 30 atoms held, in a cell of 1.36 nm² by 25 Å, with a dipole correction. Its k-mesh is 2×2 shifted for structures and 3×3 for energies, which are extrapolated from a Gaussian smearing of 0.2 eV. Each energy had a search for lower electronic states. rev-vdW-DF2's also tested for a magnet, and the other methods have spin only where it found one. Wavenumbers are with the slab held still, so by the reduced mass the stretch of a bond to one of its atoms is too low, by up to about half where that atom is much the lighter. Reactants and products are each at their lowest found, and apart, from runs that aren't among those timed here. Atoms count as bonded within 1.22 times the sum of their covalent radii plus 0.1 Å, and hollows of different stacking aren't told apart.", "search": "The learned potential PET-MAD began 18 scans and 40 guesses with the bonds half made, and refined the lowest, which it also tried at 24 other places. Another learned potential climbed from 32 copies of the lowest tops. DFT tried 2 of the lowest paths, and a lower one may exist. Moves between sites and conformers are taken to be faster than the step. One calculator jumped between all these structures, which is the likely cause of any warning on its trajectory's energy.", "known_errors": ["Against 15 barriers of small molecules on Ru, Rh, Ir and NiAl, derived from measurements (three are those of functionals that match molecular beams, one of them RPBE), the mean absolute error was 0.41 eV (46% of the mean size) in rev-vdW-DF2, 0.50 (55%) in r²SCAN+rVV10, 0.35 (39%) in optB88-vdW and 0.16 (18%) in RPBE. On average rev-vdW-DF2 put the 7 from the gas 0.56 eV (77%) too low, the 5 splittings on the surface 0.29 eV (31%) too low and the 3 recombinations 0.28 eV (22%) too high. In rev-vdW-DF2, 29 differences between them of over 0.2 eV (0.87 on average) were 58% off, and 86% had the right sign. So rev-vdW-DF2 missed our pass mark (0.2 eV and 25%, with differences under 50% off and 85% right in sign). RPBE met it. Trends between faces are barely tested. No measured case had a halogen, a precursor or a large ligand, or was on Mo or a silicide.", "In all 26 whole reactions that were checked against tabulated enthalpies (of metal halides, carbonyls and RuO₄), all four methods put the way from the gaseous precursor to the film too far uphill, by a mean 1.6 to 1.9 eV a molecule (47% to 57% of the mean size). Their spread doesn't show this error, and how it's shared among the steps is unknown.", "A random 162 steps were searched again on PET-MAD alone, about three times as hard and from another seed. In rev-vdW-DF2 its top was over 0.1 eV lower (about 14% of a typical barrier) in 24, and that much higher in 11. Only 10 of the lower ones were converged saddles that lead to the products, and those were at most 0.5 eV lower.", "As a test of the program alone, VASP made r²SCAN+rVV10 single points on the same structures for 1099 steps of smaller fragments without spin. Its barriers differed from our DFT code's by a mean 0.004 eV (0.6% of their mean size), and by at most 0.03."], "outcome": "The top is a saddle that was converged on DFT's forces, with a negative curvature along its mode. DFT relaxations from its two sides gave the structures before and after it. Those could stop at 0.05 eV/Å, so either may be a shelf and no true minimum.", "top_above_the_reactants_eV": {"rev-vdW-DF2": 0.85, "r²SCAN+rVV10": 0.87, "optB88-vdW": 0.83, "RPBE": 0.79, "range": "0.08 eV, 10% of their mean size (0.04 eV without RPBE)"}, "reaction_energy_eV": {"rev-vdW-DF2": 0.13, "r²SCAN+rVV10": 0.12, "optB88-vdW": 0.14, "RPBE": 0.18, "range": "0.06 eV, 42% of their mean size (0.02 eV without RPBE)", "signs": "agree"}, "rates": {"about": "By transition-state theory, at kT/h over the highest in free energy of the top and the two sides, with no tunnelling, diffusion or count of equivalent paths. Where two fragments meet, a constant is per site, and is to be multiplied by both coverages. The adsorbate's atoms vibrate harmonically on a rigid slab, with imaginary modes and those under 50 cm⁻¹ raised to that, which understates the entropy of what is loosely bound.", "°C": [200, 300, 400], "forward": {"rev-vdW-DF2_zero_point_change_to_the_top_eV": -0.03, "rev-vdW-DF2_prefactor_over_the_top_at_300_°C_per_s": "2.0e+13", "log10_rate_constant_per_s": {"rev-vdW-DF2": [4.4, 6.0, 7.1], "r²SCAN+rVV10": [4.3, 5.9, 7.0], "optB88-vdW": [4.6, 6.2, 7.3], "RPBE": [5.1, 6.6, 7.6], "range": [0.8, 0.7, 0.6], "range_without_RPBE": [0.3, 0.3, 0.3]}}, "backward": {"rev-vdW-DF2_zero_point_change_to_the_top_eV": -0.04, "rev-vdW-DF2_prefactor_over_the_top_at_300_°C_per_s": "1.1e+14", "log10_rate_constant_per_s": {"rev-vdW-DF2": [6.7, 8.1, 9.0], "r²SCAN+rVV10": [6.4, 7.8, 8.8], "optB88-vdW": [7.0, 8.3, 9.2], "RPBE": [7.9, 9.0, 9.8], "range": [1.5, 1.2, 1.0], "range_without_RPBE": [0.6, 0.5, 0.4]}}}, "in_rev-vdW-DF2": {"apart": {"Ti(CH3CH(CH3)O)(CH3C(CH3)O)*": "Ti to 3 Si and 2 Ti; C to 1 Si", "Ti(CH3CH(CH3)O)*": "Ti to 4 Si and 2 Ti", "CH3C(CH3)O*": "C to 1 Si; O to 1 Si and 1 Ti"}, "along_the_path": {"before": {"eV_against_the_top_on_the_structures_mesh": -0.3, "parting_Ti1–O22_Å": 2.07, "bonded": "Ti to 4 Si and 2 Ti"}, "top": {"eV_against_the_top_on_the_structures_mesh": 0.0, "parting_Ti1–O22_Å": 2.54, "bonded": "Ti to 4 Si and 1 Ti; O to 1 Ti"}, "after": {"eV_against_the_top_on_the_structures_mesh": -0.06, "parting_Ti1–O22_Å": 3.23, "bonded": "Ti to 4 Si and 2 Ti; O to 1 Ti"}}, "at_the_top": {"bonds_to_the_slab_Å": {"Ti1–Si(s)": [2.64, 2.66, 2.76, 2.89], "Ti1–Ti(s)": [2.75], "O22–Ti(s)": [2.38]}, "own_bonds_Å": {"C2–C6": 1.52, "C6–C8": 1.52, "Ti1–O12": 1.8, "C6–O12": 1.42, "C13–C17": 1.49, "C17–C18": 1.49, "C17–O22": 1.26}, "bader_charge_e": 0.76, "bader_charges_e": {"Ti1": 1.44, "C2": 0.02, "C6": 0.53, "C8": 0.02, "O12": -1.11, "C13": -0.02, "C17": 0.84, "C18": 0.01, "O22": -1.2}, "work_function_eV": {"clean": 4.68, "with_it": 3.5}, "d_band_centre_of_the_bonded_atoms_when_clean_eV": 1.08, "largest_move_of_a_slab_atom_Å": 0.24, "wavenumbers_cm-1": "61i 17 50 60 60 79 89 104 109 115 127 145 157 178 192 199 228 264 339 402 432 456 469 526 555 790 838 840 898 914 936 977 1029 1046 1105 1113 1146 1227 1306 1313 1317 1335 1342 1359 1389 1399 1408 1415 1422 1426 1434 1448 1525 2862 2887 2925 2929 2933 2938 2984 3002 3008 3014 3016 3041 3067", "structure_Å": "Ti1 0.00 0.00 0.79; C2 1.71 2.07 3.50; H3 0.80 2.69 3.48; H4 2.32 2.36 4.37; H5 2.28 2.26 2.58; C6 1.35 0.59 3.59; H7 0.77 0.41 4.52; C8 2.58 -0.32 3.58; H9 3.16 -0.17 2.66; H10 2.28 -1.38 3.63; H11 3.22 -0.09 4.45; O12 0.50 0.24 2.50; C13 -4.27 -0.14 2.71; H14 -4.94 -0.74 2.06; H15 -4.32 0.89 2.29; H16 -4.63 -0.13 3.74; C17 -2.87 -0.63 2.59; C18 -2.09 -0.92 3.83; H19 -2.69 -1.56 4.50; H20 -1.90 0.02 4.37; H21 -1.13 -1.39 3.59; O22 -2.33 -0.76 1.46; Ti(s) -0.06 -0.01 -1.95; Si(s) -1.00 -2.22 -0.75; Si(s) 1.69 1.54 -0.51; Si(s) 1.26 -2.35 0.08; Si(s) -1.89 1.69 -0.01; Ti(s) -2.97 -0.67 -0.84"}}, "run_times": ["a search for a fragment's poses with the learned potential PET-MAD (94 atoms): 1,505 s on 16 vCPUs (Intel Xeon).", "a search for a step's saddles with the learned potential PET-MAD (94 atoms): 1,587 s on 16 vCPUs (AMD EPYC).", "rev-vdW-DF2 search for a saddle and its ends in our DFT code, with the learned potential PET-MAD choosing the steps, 2 runs (94 atoms): 194 to 671 s each on 16 vCPUs (AMD EPYC, Intel Xeon).", "rev-vdW-DF2 relaxation of a slab in our DFT code (72 atoms): 25 s on 16 vCPUs (AMD EPYC).", "rev-vdW-DF2 single point on a slab in our DFT code, with a search for lower electronic states, 3 runs (72 to 94 atoms): 14 to 823 s each on 16 vCPUs (AMD EPYC, Intel Xeon).", "r²SCAN+rVV10 single point on a slab in our DFT code, with a search for lower electronic states, 2 runs (72 to 94 atoms): 85 to 134 s each on 16 vCPUs (AMD EPYC).", "optB88-vdW single point on a slab in our DFT code, with a search for lower electronic states, 2 runs (72 to 94 atoms): 27 to 41 s each on 16 vCPUs (AMD EPYC).", "RPBE single point on a slab in our DFT code, with a search for lower electronic states, 2 runs (72 to 94 atoms): 19 to 33 s each on 16 vCPUs (AMD EPYC).", "searches for saddles and their ends with a learned potential, and not DFT (94 atoms): 9 s on one shared H100.", "rev-vdW-DF2 force constants of an adsorbate by finite differences in our DFT code, 4 runs (94 atoms): 396 to 1,592 s each on 16 vCPUs (AMD EPYC, Intel Xeon)."]}